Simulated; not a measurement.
{"formula": "AgBiSCl2", "space_group": "Cmcm", "property": "point defect", "of": {"defect": "Sm on Bi's site"}, "method": {"name": "DD-RSH-CAM supercell at one k-point, with the atoms held where r²SCAN left them after a search in PBEsol, and corrected for its size, with the 4f electrons of Sm held in the core, as many as Sm³⁺ has", "program": "VASP 6.6.1, with our DFT code for the band gap and the permittivities, and pydefect 0.10.1 for the correction", "known_error": "This sort of defect wasn't checked systematically, but donors' levels deeper than 0.1 eV were 0.4 eV from measured ones on average, and anion vacancies' 0.2 eV; any level at which the 4f shell of Sm gains or loses an electron is missing, and so is any charge that needs one."}, "notes": ["VASP then ran DD-RSH-CAM on six of the defect's structures and on the perfect cell, with the atoms held. Those are the states that were stable in r²SCAN or might become so, and the hybrid hasn't tested any other charge. The valence-band top is the perfect cell's highest level, moved by r²SCAN's step from its k-point to the true top, and the gap of 2.5 eV is DD-RSH-CAM's by our DFT code. These values leave out spin–orbit coupling, which narrows the ground state's gap by 0.39 eV. DD-RSH-CAM's share of exact exchange falls from 100% at short range to 16% at long range, which is the inverse of the crystal's electronic permittivity, and is half way between at 0.4 Å.", "An electron that might trap itself beside it wasn't sought. This Sm has no valence electron left to give once the defect's charge is 0, so at +2 the further holes are on the host's atoms. Only the nearest neighbours are listed, so longer bonds may be left out.", "The remaining notes are on the crystal's structure and ground state.", "r²SCAN puts Cu's and Ag's filled d levels too high, so such a compound's gap is typically 1 to 2 eV too narrow, and can close.", "With spin–orbit coupling a gap in r²SCAN is usually too narrow, so it needn't be nearer the real one than the gap without."], "caution": "Some of these results are doubtful; see the notes after them.", "structure": {"cell": {"a": 4.022, "b": 13.846, "c": 8.741}, "sites": [["Ag", "4a", 0, 0, 0], ["Bi", "4c", 0, 0.2911, 0.25], ["S", "4c", 0, 0.9186, 0.25], ["Cl", "8f", 0, 0.3427, 0.5614]], "relaxed_in": "r²SCAN", "starting_structure": "a measured one from the Crystallography Open Database"}, "values": {"host_band_gap_eV": 2.52, "stable_charges": [2, 1, 0, -2], "transition_levels": [{"charges": "+2/+1", "above_valence_band_eV": 0.07, "below_conduction_band_eV": 2.45}, {"charges": "+1/0", "above_valence_band_eV": 0.47, "below_conduction_band_eV": 2.05}, {"charges": "0/-2", "above_valence_band_eV": 2.49, "below_conduction_band_eV": 0.03}]}, "ground_state": {"method": "r²SCAN", "program": "our DFT code", "energy_above_hull_meV_per_atom": 0, "magnetic_order": "none"}, "notes_on_the_results": {"notes": ["Charges from +2 to −2 were calculated, in a supercell of 50 atoms whose images lie 11.3 Å apart. There, at one mean-value k-point, away from Γ, VASP relaxed 18 defect structures with PBEsol, and then, with r²SCAN, the best at each charge that the defect held. A relaxation stops, often at its first step in the second functional, once it is predicted to gain under 4 meV more in the first or 8 meV in the second, and that gain is counted. One that runs out of steps may have up to 50 meV left. The size correction (after Kumagai and Oba) uses a static permittivity taken as 14 to 166 by axis. In our DFT code's perturbation theory with r²SCAN a polar vibration is too near zero in frequency to fix the permittivity, and that vibration is taken as real and very soft.", "As the Fermi level rises through the gap, the defect's charge goes from +2 to +1, then 0, then −2. (+2/+1) lies 0.07 eV above the valence-band top and 2.45 eV below the conduction-band bottom. (+1/0) lies 0.47 eV above the valence-band top and 2.05 eV below the conduction-band bottom. (0/−2) lies 2.49 eV above the valence-band top and 0.03 eV below the conduction-band bottom. It takes more than one electron at once (negative U), and there the charge −1 lies 0.46 eV higher.", "Counting from the valence-band top, the study from r²SCAN's energies, in HSE06's gap of 2.0 eV, has (+1/0) at 0.38 eV. That puts (+1/0) 1.58 eV below HSE06's conduction-band bottom. That study's energy at a charge of +1 isn't plain r²SCAN's, whose self-interaction tends to spread a carrier. The trapped hole's energy is taken from its orbital, as calculated in the same structure without that carrier.", "At a charge of 0, it has 2 S at 2.89 Å and 6 Cl at 2.88 to 2.93 Å, where Bi had 2 S at 2.68 Å and 6 Cl at 2.81 to 3.19 Å, and lies 0.3 Å off the site. At a charge of +1, with one unpaired electron and 60% of the atoms' spin on one S and two Ag, it has 6 Cl at 2.85 to 2.91 Å and 2 S at 2.91 Å, where Bi had 2 S at 2.68 Å and 6 Cl at 2.81 to 3.19 Å, and lies 0.3 Å off the site. At a charge of −2, it has 6 Cl at 2.81 to 2.88 Å and 2 S at 2.86 Å, where Bi had 2 S at 2.68 Å and 6 Cl at 2.81 to 3.19 Å. At a charge of +2, it has 6 Cl at 2.86 to 2.89 Å and 2 S at 2.95 Å, where Bi had 2 S at 2.68 Å and 6 Cl at 2.81 to 3.19 Å.", "With self-interaction taken out, the study in r²SCAN traps a hole 0.38 eV from the valence-band top, at a charge of +1. Methods can differ by half an eV or more on such a carrier, even on one structure.", "The 4f electrons of Sm are held in the core, so any band edge, level or trapping that they would bring is left out. That near the valence-band top, and at so high a charge, (+2/+1) may not lie in the gap at all, given the error of the correction for the cell's size. That near the conduction-band bottom, and at so high a charge, (0/−2) may not lie in the gap at all, given the error of the correction for the cell's size."]}, "run_times": {"this_property": ["Our DFT code, r²SCAN DFPT permittivity and Born charges with their ground state (10 atoms, 120 k-points, further k-points of its own for the field's response): 34 s on 16 vCPUs (AMD EPYC).", "Our DFT code, RPA@r²SCAN dielectric matrix at one q-point with its ground state (10 atoms, 3 k-points, 1,015 empty bands, 150 eV screening cutoff): 24 s on 16 vCPUs (Intel Xeon).", "Our DFT code, DD-RSH-CAM single point (10 atoms, 81 k-points): 56 s on 16 vCPUs (AMD EPYC).", "Our DFT code, DD-RSH-CAM's screened stand-in single point with band energies (10 atoms, 81 k-points, bands at 2 k-points): 68 s on 16 vCPUs (AMD EPYC).", "Our DFT code, r²SCAN single point, 2 runs (10 atoms): 8 s (40 k-points) and 18 s (162 k-points) on 4 vCPUs (AMD EPYC).", "Our DFT code, HSE06 single point with band energies (10 atoms, 81 k-points, bands at 2 k-points): 68 s on 16 vCPUs (AMD EPYC).", "Our DFT code, r²SCAN single point with band energies (10 atoms, 96 k-points, bands at 4 k-points): 12 s on 4 vCPUs (Intel Xeon).", "Our DFT code, r²SCAN DFPT Γ-point phonons, permittivity and Born charges with their ground state (10 atoms, 120 k-points, further k-points of its own for the field's response): 61 s on 16 vCPUs (AMD EPYC).", "Our DFT code, r²SCAN DFPT Γ-point phonons with their ground state (10 atoms, 400 k-points): 73 s on 16 vCPUs (AMD EPYC).", "pydefect, finite-size charge corrections, 30 runs: 2 to 5 s each on 4 vCPUs, summing to 80 s.", "Its runs, timed or not, include those on the perfect crystal, and the semilocal search for the defect's structures."]}}